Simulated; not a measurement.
{"formula": "LaZn2Sn2", "space_group": "I4/mmm", "property": "plasma frequency and Fermi velocity", "method": {"name": "r²SCAN", "program": "The DFT code and BoltzTraP2 26.3.1", "known_error": "In our tests on 28 metals, its plasma frequencies missed the measured ones by 13% in the median and were mostly too high, most of all in the magnets Fe and FeSn, at 1.7 and 2.6 times the measured."}, "notes": ["BoltzTraP2 interpolated the bands from 1066 irreducible k-points. The sums over the Fermi surface are at 300 K, without spin–orbit coupling. The plasma frequency is Drude's, unscreened. All electrons are taken to have one mean free path λ, which isn't calculated. Correlations that make electrons heavier are left out."], "structure": {"cell": {"a": 4.468, "c": 11.963}, "sites": [["La", "2a", 0, 0, 0], ["Zn", "4d", 0, 0.5, 0.25], ["Sn", "4e", 0, 0, 0.3783]], "relaxed_in": "r²SCAN", "starting_structure": "a calculated one from the Alexandria database"}, "values": {"plasma_frequency_eV": 4.99, "rms_fermi_velocity_1e5_m_per_s": 7.34, "resistivity_times_mean_free_path_1e-16_ohm_m2": 15.3, "lowest_plasma_frequency_eV": 4.21, "highest_plasma_frequency_eV": 6.27, "resistivity_times_mean_free_path_along_best_axis_1e-16_ohm_m2": 10.0, "resistivity_times_mean_free_path_along_worst_axis_1e-16_ohm_m2": 20.6}, "ground_state": {"method": "r²SCAN", "program": "dft", "energy_above_hull_meV_per_atom": 102, "magnetic_order": "none"}, "notes_on_the_results": {"notes": ["The plasma frequency is 4.21 eV in the ab plane and 6.27 along c, with a root mean square of 4.99. On their own k-mesh, these sums have 0.42 states per eV and atom at the Fermi level.", "The resistivity times λ is 20.6 × 10⁻¹⁶ Ω m² in the ab plane and 10.0 along c, with a harmonic mean of 15.3."]}, "run_times": {"this_property": ["r²SCAN single point with band energies, 5 runs (5 atoms, 400 k-points): from 13 s (bands at 87 k-points) to 25 s (bands at 320 k-points) on 4 vCPUs (AMD EPYC), summing to 97 s.", "r²SCAN single point with band energies, 2 runs (5 atoms, 400 k-points): 7 s (bands at 444 k-points) and 9 s (bands at 1,066 k-points) on 16 vCPUs (AMD EPYC).", "BoltzTraP2, band interpolation and Boltzmann transport, 4 runs (5 atoms, 3 bands): from 7 s (87 irreducible k-points) to 13 s (1,066 irreducible k-points) on 4 vCPUs (AMD EPYC), summing to 39 s.", "Together these used 13 vCPU-minutes."]}}